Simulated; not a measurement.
{"formula": "SrPd3B", "space_group": "I4mm", "property": "orbital make-up of the electronic states", "method": {"name": "r²SCAN, with Löwdin's projections of the states", "program": "our DFT code", "known_error": "In our tests on 61 crystals, our DFT code and VASP agreed within 0.05 eV on a centre and 1 point on a share nine times in ten, but another choice of orbitals often changes a share by 10 to 60% of itself, and typically moves a centre by 0.1 eV, or by 0.3 for an early metal's d and 0.7 for a metal's p."}, "notes": ["Our DFT code projects the states on free atoms' orbitals, made orthogonal by Löwdin's method, and our own script averages over energy, so counts and shares are approximate.", "A shell's centre is the mean energy of the middle 80% of its filled states, over all its element's atoms, and its marks are the means around their 10% and 90% points. Its count includes its share of the bonds, so a formally empty shell has one too.", "Energies are from the Fermi level, and states are counted down to −12 eV, or −17 for B 2p. A shell may have gaps between its marks, so its centre is a mean and needn't be a level. Weight in a distant band can pull a mark far out, and the centre too.", "Densities of states are of both spins, and are converged to about 5%, except beside narrow peaks and in dips. Those at the Fermi level are averaged over about 0.1 eV, so beside a steep edge they take in its tail.", "The rest of the states lies in shells that aren't named, such as most elements' outer s, or in no orbital, as between the atoms. Most metals' empty p shells aren't projected on, so their neighbours' counts and shares take in part of that weight.", "The empty d shell of Sr is projected on for the shares, and not for the counts.", "The d shell of Sr is wide enough to take in part of the neighbours' states, so its weight at the Fermi level can be too high."], "structure": {"cell": {"a": 4.089, "c": 9.897}, "sites": [["Sr", "2a", 0, 0, 0], ["Pd", "2a", 0, 0, 0.4505], ["Pd", "4b", 0, 0.5, 0.2438], ["B", "2a", 0, 0, 0.6618]], "relaxed_in": "r²SCAN", "starting_structure": "a calculated one from the Alexandria database"}, "values": {"filled_shells": {"Pd 4d": {"electrons_per_atom": 9.3, "centre_eV": -3.16, "lower_mark_eV": -4.8, "upper_mark_eV": -1.7}, "B 2p": {"electrons_per_atom": 2.4, "centre_eV": -3.85, "lower_mark_eV": -5.4, "upper_mark_eV": -0.5}}, "states_at_the_fermi_level_per_eV_per_atom": 0.35, "mean_states_per_eV_per_atom_in_ranges_from_the_fermi_level": {"−1.5 to 0 eV": 0.41, "−0.3 to 0 eV": 0.32, "0 to 0.3 eV": 0.32, "0 to 1.5 eV": 0.34}, "shares_at_the_fermi_level_percent": {"B 2p": 37, "Pd 4d": 29, "Sr 4d": 12, "the rest": 23}, "states_at_the_fermi_level_per_eV_per_atom_of_its_element": {"Sr 4d": 0.21, "Pd 4d": 0.17, "B 2p": 0.63}}, "ground_state": {"method": "r²SCAN", "program": "our DFT code", "energy_above_hull_meV_per_atom": 91, "magnetic_order": "none"}, "notes_on_the_results": {"notes": ["Within 1.5 eV of the Fermi level the density of states, per eV and atom and averaged over about 0.1 eV, is highest (0.91) at −1.45 eV. Within 1.5 eV of the Fermi level it is lowest (0.18) at +0.60 eV."]}, "run_times": {"this_property": ["Our DFT code, r²SCAN single point with density of states, 2 runs (5 atoms, 9×9×9 k-mesh, 17×17×17 k-mesh for the density of states): 46 to 48 s each on 4 vCPUs (Intel Xeon).", "Of these, the runs added for the analysis of the shells (methods run: r²SCAN) used 3.1 vCPU-minutes.", "Of these, the runs added for the analysis of the Fermi level (methods run: r²SCAN) used 3.2 vCPU-minutes.", "A calculation may also rest on runs that weren't added for it."]}}